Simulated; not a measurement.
{"formula": "Ho2Cr2C3", "space_group": "C2/m", "property": "altermagnetism and spin splitting", "method": {"name": "r²SCAN", "program": "our DFT code", "known_error": "Its classing of a given order agreed with a second analysis for all 137 antiferromagnets in our tests, so it is as sure as the calculated order and structure."}, "notes": ["In the calculated order, spins are opposed in all of the Cr–Cr pairs at 2.62 Å and in none at 3.37 Å. The real crystal's pattern can be another.", "The class leaves out the moments of the 4f electrons that are held in the core, and so holds only while those have no order of their own.", "The remaining notes are on the crystal's structure and ground state.", "Ho is calculated as trivalent, with its 4f electrons held in the core, so their moment and levels are left out. Its PAW file is pslibrary's, regenerated with an added f projector that was set by agreement with VASP.", "r²SCAN can give a metal moments that are too large, or that the real one lacks, and can choose the wrong order."], "values": {"is_altermagnet_without_4f_moments": false, "largest_spin_moment_within_a_sphere_without_4f_moments_μB": 0.75}, "structure": {"cell": {"a": 10.382, "b": 3.369, "c": 5.51, "beta": 105.88}, "sites": [["Ho", "4i", 0.3937, 0, 0.6832], ["Cr", "4i", 0.1559, 0, 0.8886], ["C", "2a", 0, 0, 0], ["C", "4i", 0.2857, 0, 0.2305]], "relaxed_in": "r²SCAN", "starting_structure": "a calculated one from the Materials Project"}, "ground_state": {"method": "r²SCAN", "program": "our DFT code", "energy_above_hull_meV_per_atom": 0, "magnetic_order_without_4f_moments": "antiferromagnetic"}, "notes_on_the_results": {"notes": ["It isn't an altermagnet, since a translation takes one spin's atoms to the other's, which makes the two spins' bands the same at every k-point. None of the orders that were searched is one."]}}